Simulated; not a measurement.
{"reaction": "SiCp(OMe)3 → SiCp(OMe)2 + OMe", "what": "Loss of OMe from (cyclopentadienyl)trimethoxysilane as a radical, in the gas", "ligands": {"Cp": "cyclopentadienyl", "OMe": "methoxo"}, "about": "Each species is calculated as one uncharged molecule in vacuum, in its lowest form found, whatever its form in a real solid, liquid or vapour. Molecules are chosen to fill series, and some have never been made.", "series": ["Loss of OMe from MCp(OMe)3 as a radical, in the gas", "Loss of X from SiCpX3 as a radical, in the gas", "Loss of OMe from Si(OMe)3Z as a radical, in the gas"], "method": {"program": "The DFT code, in Gaussian basis sets, with all electrons and scalar relativity (X2C).", "structures": "Shapes, conformers and spins were searched with the learned potential OrbMol-v2. The lowest few of each spin were then relaxed in PBE0-D3(BJ), which also gave the harmonic vibrations. That used x2c-TZVPPall on C and H, and the energies' basis on other atoms.", "energies": "Single points on those structures, each with a search for lower electronic states, in x2c-TZVPPall (quadruple zeta from K on) with added diffuse functions, and with no counterpoise correction. Open shells are unrestricted, and so is a singlet where that lowers it. Each species has the spin that is lowest in ωB97M-V, which is the main method. ωB97M(2) is a double hybrid.", "CCSD(T)": "On restricted Hartree–Fock orbitals, in x2c-TZVPPall, plus MP2's change on going to x2c-QZVPPall with added diffuse functions. Hf to Hg instead have cc-pwCVTZ-PP and cc-pwCVQZ-PP, with core potentials. The valence is correlated, with any shells just under it, and the rest is frozen. It isn't extrapolated to a complete basis.", "thermal_terms": "An ideal gas at 1 bar, of rigid rotors with PBE0-D3(BJ)'s unscaled harmonic vibrations. The entropy of modes under about 100 cm⁻¹ is damped by Grimme's formula. Only one conformer counts, so entropies and free energies of floppy molecules are rough. All the methods share these terms, and the spin–orbit shift.", "charges_and_bond_orders": "Intrinsic charges and spin populations come from the DFT code's own form of intrinsic atomic orbitals, and bond orders are Wiberg–Mayer indices in similar orbitals.", "spin_orbit_coupling": "Only degenerate radicals' first-order lowering is counted, from their PBE0 orbitals, or for a free atom from the DFT code's built-in PBE atom."}, "check_against_measurements": "This reaction counts as unchecked, as the check had too few cases like it. On 36 measured main-group bond enthalpies (nearly all to H, halogens or alkyls, and none of them to Ga or In), ωB97M-V is off by a mean of 10 kJ/mol (3.1%), and passes the marks that were set beforehand.", "check_of_the_search": "Of 139 random reactions that were searched again, with 2.5 times the effort and other random starts, 0 of 263 species and 2 of 32 saddles came out over 4 kJ/mol lower. The largest fall in a barrier was 41 kJ/mol (13%). The reaction enthalpies moved by a mean of 0.1 kJ/mol (0.04%). That leaves out 1 whose repeat hadn't ended.", "products_less_reactants": {"enthalpy_at_298_K_kJ_per_mol": {"ωB97M-V": 509.7, "PBE0-D3(BJ)": 476.0, "r²SCAN-D4": 469.8, "ωB97M(2)": 509.8, "CCSD(T)": 514.2}, "agreement": "The 5 values agree on its sign. They span 44 kJ/mol, or 9% of ωB97M-V's.", "its_parts_kJ_per_mol": {"ωB97M-V electronic energy": 527.3, "spin–orbit shift": -0.8, "PBE0-D3(BJ) zero-point energy": -19.7, "heating to 298 K": 2.8}, "PBE0-D3(BJ)_entropy_at_298_K_J_per_mol_K": 181, "ωB97M-V_Gibbs_energy_at_1_bar_kJ_per_mol": {"298 K": 456, "500 K": 417, "700 K": 379}, "D3(BJ)_dispersion's_part_of_PBE0's_value_kJ_per_mol": 12.3}, "the_broken_bond_in_PBE0-D3(BJ)": {"ligand": "OMe", "distances_Å": {"Si–O": 1.63}, "bond_order": 0.78, "relaxed_force_constant_N_per_m": 478, "ligand's_intrinsic_charge_e": -0.45, "ligand's_Bader_charge_e": -0.82, "electronic_energy_to_part_the_unrelaxed_fragments_kJ_per_mol": 507, "their_relaxation_afterwards_kJ_per_mol": {"the rest": -8, "the ligand": -6}}, "ceilings_on_the_rate": {"method": "A rough ceiling, as no path was searched: the equilibrium constant, times the rate at which the two products would rejoin if every collision of hard spheres 5 Å across did so, and at most kT/h. A barrier to rejoining, a change of spin or the need to line up makes the real rate lower, perhaps by powers of ten. It's the forward rate alone, in the high-pressure limit, so a small molecule at a reactor's pressure can be far slower, and a surface far faster. The rates aren't checked against measurements, and an error of 10 kJ/mol changes one 8-fold at 300 °C. The methods share their entropies, whose error can be tenfold too, and isn't in the spread.", "200 °C": {"log10_of_the_rate_per_s": {"ωB97M-V": -36.8, "PBE0-D3(BJ)": -33.1, "r²SCAN-D4": -32.4, "ωB97M(2)": -36.8, "CCSD(T)": -37.3}, "spread_across_methods_in_powers_of_ten": 4.9, "in_ωB97M-V": {"set_by": "the products' parting", "ΔH_kJ_per_mol": 509, "log10_of_the_prefactor_of_exp(−ΔH/RT)_per_s": 19.4}}, "300 °C": {"log10_of_the_rate_per_s": {"ωB97M-V": -26.9, "PBE0-D3(BJ)": -23.9, "r²SCAN-D4": -23.3, "ωB97M(2)": -27.0, "CCSD(T)": -27.4}, "spread_across_methods_in_powers_of_ten": 4.1, "in_ωB97M-V": {"set_by": "the products' parting", "ΔH_kJ_per_mol": 508, "log10_of_the_prefactor_of_exp(−ΔH/RT)_per_s": 19.4}}, "400 °C": {"log10_of_the_rate_per_s": {"ωB97M-V": -20.0, "PBE0-D3(BJ)": -17.4, "r²SCAN-D4": -16.9, "ωB97M(2)": -20.0, "CCSD(T)": -20.4}, "spread_across_methods_in_powers_of_ten": 3.4, "in_ωB97M-V": {"set_by": "the products' parting", "ΔH_kJ_per_mol": 508, "log10_of_the_prefactor_of_exp(−ΔH/RT)_per_s": 19.4}}}, "species": [{"species": "SiCp(OMe)3", "name": "(cyclopentadienyl)trimethoxysilane", "formula": "C8H14O3Si", "spin": "singlet", "starts_relaxed": {"by the learned potential": 44, "by DFT, until clearly higher": 3}, "in_PBE0-D3(BJ)": {"bonds_to_the_centre": [{"ligand": "Cp", "count": 1, "binds": "by 1 of its 5 possible donor atoms", "distances_Å": {"Si–C": [1.884, 2.733, 2.738, 3.569, 3.571]}, "sum_of_those_bonds'_orders": 0.82, "relaxed_force_constant_N_per_m": 254, "ligand's_intrinsic_charge_e": -0.35}, {"ligand": "OMe", "count": 3, "distances_Å": {"Si–O": 1.628}, "bond_order": 0.78, "relaxed_force_constant_N_per_m": 480, "ligand's_intrinsic_charge_e": -0.45}], "angles_degrees": {"Cp–Si–O": [104, 111, 114], "O–Si–O": [106, 108, 113]}, "centre's_charge_e": {"intrinsic": 1.71, "Bader": 3.17}, "dipole_moment_D": 1.33, "highest_filled_level_eV": -6.34, "orbital_gap_eV": 5.96, "zero_point_energy_kJ_per_mol": 558.6, "entropy_at_298_K_J_per_mol_K": 514, "strongest_harmonic_infrared_bands_[cm⁻¹,km/mol]": [[747, 210], [998, 181], [1143, 301], [1159, 333], [1216, 218]], "atoms_Å": "Si 0.000 0.000 0.000; C -0.244 1.273 3.325; C -0.202 0.062 2.725; C 0.847 0.085 1.681; C 1.466 1.421 1.824; C 0.789 2.115 2.766; H -0.938 1.574 4.098; H -0.840 -0.787 2.920; H 1.536 -0.766 1.677; H 2.301 1.774 1.237; H 0.981 3.138 3.061; C 1.520 1.207 -1.895; O 1.082 0.053 -1.215; H 1.935 0.900 -2.856; H 0.698 1.905 -2.067; H 2.303 1.720 -1.329; C -1.349 -1.998 -1.163; O -0.724 -1.460 -0.018; H -0.640 -2.097 -1.989; H -1.733 -2.986 -0.908; H -2.185 -1.373 -1.493; C -2.268 1.453 0.372; O -1.044 1.217 -0.285; H -2.987 1.826 -0.360; H -2.669 0.544 0.827; H -2.137 2.201 1.156"}}, {"species": "SiCp(OMe)2", "name": "(cyclopentadienyl)dimethoxosilicon", "formula": "C7H11O2Si", "spin": "doublet", "⟨S²⟩_in_ωB97M-V": 0.752, "starts_relaxed": {"by the learned potential": 40, "by DFT, until clearly higher": 3}, "in_PBE0-D3(BJ)": {"bonds_to_the_centre": [{"ligand": "Cp", "count": 1, "binds": "by 1 of its 5 possible donor atoms", "distances_Å": {"Si–C": [1.925, 2.717, 2.754, 3.529, 3.548]}, "sum_of_those_bonds'_orders": 0.91, "relaxed_force_constant_N_per_m": 190, "ligand's_intrinsic_charge_e": -0.31}, {"ligand": "OMe", "count": 2, "distances_Å": {"Si–O": 1.638}, "bond_order": 0.84, "relaxed_force_constant_N_per_m": 447, "ligand's_intrinsic_charge_e": -0.44}], "angles_degrees": {"Cp–Si–O": [104, 114], "O–Si–O": [107]}, "centre's_charge_e": {"intrinsic": 1.19, "Bader": 2.29}, "centre's_intrinsic_spin_population": 0.72, "dipole_moment_D": 1.13, "highest_filled_level_eV": -5.4, "orbital_gap_eV": 3.46, "zero_point_energy_kJ_per_mol": 443.5, "entropy_at_298_K_J_per_mol_K": 461, "strongest_harmonic_infrared_bands_[cm⁻¹,km/mol]": [[748, 164], [959, 94], [1141, 340], [1150, 130], [3029, 142]], "atoms_Å": "Si 0.000 0.000 0.000; C 2.785 1.312 1.763; C 1.590 1.796 1.353; C 0.546 0.797 1.666; C 1.264 -0.268 2.390; C 2.584 0.032 2.402; H 3.743 1.796 1.633; H 1.406 2.733 0.848; H -0.386 1.161 2.105; H 0.792 -1.157 2.782; H 3.370 -0.583 2.818; C 2.276 -0.218 -1.494; O 1.196 -0.791 -0.793; H 3.167 -0.216 -0.865; H 2.466 -0.815 -2.387; H 2.065 0.812 -1.799; C -1.607 -2.143 -0.412; O -1.110 -1.125 0.431; H -2.256 -2.785 0.184; H -2.193 -1.724 -1.235; H -0.794 -2.743 -0.827"}}, {"species": "OMe", "name": "methoxyl radical", "formula": "CH3O", "smiles": "C[O]", "spin": "doublet", "⟨S²⟩_in_ωB97M-V": 0.754}], "run_times": ["search over shapes, conformers and spins, with the learned potential OrbMol-v2, 3 runs (5 to 26 atoms): 16 to 182 s each on 4 vCPUs (AMD EPYC).", "PBE0-D3(BJ) relaxations and vibrations, in the DFT code (26 atoms): 152 s on 16 vCPUs (AMD EPYC).", "single points in four functionals, with PBE0's charges and bond orders, in the DFT code (26 atoms): 125 s on 16 vCPUs (AMD EPYC).", "PBE0-D3(BJ) relaxations and vibrations, in the DFT code (21 atoms): 297 s on 8 vCPUs (AMD EPYC).", "single points in four functionals, with PBE0's charges and bond orders, in the DFT code (21 atoms): 124 s on 8 vCPUs (AMD EPYC).", "PBE0-D3(BJ) relaxations and vibrations, in the DFT code (5 atoms): 26 s on 4 vCPUs (AMD EPYC).", "single points in four functionals, with PBE0's charges and bond orders, in the DFT code (5 atoms): 17 s on 4 vCPUs (AMD EPYC).", "CCSD(T) in a triple-zeta basis, and MP2 in a quadruple-zeta one, in the DFT code, 2 runs (21 to 26 atoms): 36 to 66 s each on one H200.", "CCSD(T) in a triple-zeta basis, and MP2 in a quadruple-zeta one, in the DFT code (5 atoms): 16 s on 4 vCPUs (AMD EPYC).", "PBE0-D3(BJ) single points of the two unrelaxed fragments, in the DFT code (21 atoms): 7 s on 8 vCPUs (AMD EPYC)."]}